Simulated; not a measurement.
{"formula": "CrO(PO4)", "space_group": "Cc", "property": "refractive index and optical absorption", "method": {"name": "r²SCAN+U by independent particles, moved to HSE06's gap, without excitons, local fields, phonons or spin–orbit coupling", "program": "dft", "known_error": "We have no test on magnets, and in our tests on 54 other crystals with direct gaps over 1.2 eV, it missed the refractive index measured below the gap by 3% on average."}, "notes": ["In a magnet one shift for all transitions is crude, and those within an ion's own shell, which colour many such crystals, are missing.", "The onsets share the error of HSE06's gap. In our tests on 44 magnetic insulators of 3d metals, HSE06 missed the measured gap, mostly an edge of absorption, by 0.7 eV on average, and was usually too wide.", "The remaining notes are on the crystal's structure and ground state.", "In our tests on oxides, the gap in r²SCAN with a U missed measured ones by 0.5 eV on average, and was about as often too wide as too narrow.", "r²SCAN+U can choose the wrong magnetic order, or give one to a crystal that really has none."], "caution": "The crystal's structure or ground state is in some doubt; see the notes after the results.", "structure": {"cell": {"a": 7.198, "b": 6.843, "c": 7.162, "beta": 113.54}, "sites": [["Cr", "4a", 0, 0.2228, 0], ["P", "4a", 0.1995, 0.3777, 0.7025], ["O", "4a", 0.0485, 0.5098, 0.5384], ["O", "4a", 0.0826, 0.2379, 0.7847], ["O", "4a", 0.1827, 0.1407, 0.1811], ["O", "4a", 0.3041, 0.2394, 0.6044], ["O", "4a", 0.3577, 0.4958, 0.8725]], "relaxed_in": "r²SCAN+U (U = 1 eV on Cr)", "starting_structure": "a calculated one from the Open Quantum Materials Database"}, "values": {"refractive_index_at_long_wavelengths": 2.02, "electronic_permittivity": 4.06, "refractive_index_at_589_nm": 2.09, "refractive_index_at_589_nm_by_polarisation": {"along b": 2.02, "at 33° from c": 2.09, "at 57° from a": 2.17}, "birefringence_at_long_wavelengths": 0.137, "birefringence_at_589_nm": 0.149, "abbe_number": 16, "onset_of_direct_absorption_at_1_per_μm_eV": 3.39, "onset_above_band_gap_eV": 0.16, "onset_of_direct_absorption_at_10_per_μm_eV": 4.0, "direct_absorption_at_589_nm_per_μm": 0, "efficiency_of_an_ideal_solar_cell_0.5_μm_thick_by_direct_absorption_percent": 1.7}, "ground_state": {"method": "r²SCAN+U", "program": "dft", "energy_above_hull_meV_per_atom": 32, "magnetic_order": "antiferromagnetic"}, "notes_on_the_results": {"notes": ["Every transition is moved up by 1.53 eV, which makes the least direct gap 3.25 eV, as in HSE06. The band gap in HSE06 is 3.23 eV, and without phonons nothing is absorbed between the two.", "The transition across r²SCAN+U's least direct gap is forbidden or nearly so: its Kane energy 2|p|²/m is under 0.01 eV. No transition at that point up to 3.0 eV higher has a mean Kane energy of 1 eV.", "Some polarisation reaches 1 per μm at 3.38 eV, and at 3.57 eV all of them do, a spread of 0.19 eV. The first polarisation lies at 14° from c and the last at 51° from a, 77° apart.", "Up to 10 eV, the mean ε₂, smoothed by 0.1 eV, has peaks of 3.1 at 4.4 eV, 4.5 at 5.3 eV, 3.9 at 6.3 eV and 4.0 at 7.5 eV.", "The remaining notes are on the crystal's structure and ground state.", "Another structure of this formula, one from the Materials Project in space group P4/n, lies 5 meV per atom below the crystal."]}, "run_times": {"this_property": ["HSE06 single point with band energies (28 atoms, 3×3×3 k-mesh, bands at 9 k-points, spin-polarised): 86 s on 16 vCPUs (AMD EPYC).", "r²SCAN+U single point with independent-particle optics (28 atoms, 126 k-points, 193 bands, k·p interpolation between the k-points, spin-polarised): 1.9 min on 16 vCPUs (AMD EPYC).", "r²SCAN+U single point with independent-particle optics (28 atoms, 126 k-points, 1 k-point for the optics, 58 empty bands, spin-polarised): 75 s on 16 vCPUs (AMD EPYC).", "Together these used 74 vCPU-minutes."]}}